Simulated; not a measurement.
{"material": "amorphous Mg₀.₇Si₀.₃O₁.₃ on Si", "family": "amorphous insulators on silicon, germanium and other cubic channels", "design": {"channel": "Si", "host": "Mg", "guest": "Si", "share": 0.3, "nitrogen": 0}, "what": "one periodic stack of amorphous Mg₀.₇Si₀.₃O₁.₃ and Si(001), with two interfaces", "formula": "Mg42O94Si106", "method": "A stack is periodic, with two abrupt interfaces on Si(001), and has no native oxide, interlayer, hydrogen or fixed charge. The insulator has just enough extra anions to take the electrons of the faces' cut bonds. The insulator was melted and quenched between the faces by the learned potential PET-MAD, with every mass set to 25 u, under restraints that keep the channel whole, its back bonds free of anions, the anions apart and the film unpolarised. Then r²SCAN relaxed it for up to about eight steps at one k-point, with the channel's inner planes held, and lined up the two sides by the potentials at their atoms. The insulator's edges are medians over 6 cells of the glass alone, which PET-MAD quenched and r²SCAN relaxed. They are from PBE0 with 1/ε∞ of exact exchange, in one snapshot of PET-MAD's zero-point and 300 K vibrations. The channel's edges are HSE06's at r²SCAN's lattice, with the valence edge raised as spin–orbit coupling raises r²SCAN's. The code is our DFT code, but for the channel's lattice and spin–orbit shift and the glass's ε∞, which are VASP's.", "check_against_measurements": {"summary": "This method failed its check, against internal photoemission from one group on 12 channels and photoemission from seven groups on silicon. Between channels, a change in the insulator's conduction edge over the channel's valence edge was 0.68 eV off (root mean square), where 0.5 was allowed and predicting no change gives 0.70. A change of insulator was 0.69 eV off for electrons, against 0.64, and 0.87 for holes, against 0.92. Without silica, both were about twice as far off as predicting no change. Against internal photoemission, the conduction edges of insulators other than silica lay 0.5 eV too low on silicon, on average, and 0.5 eV too high on germanium. Barriers for holes were 0.7 eV too high on average, and Al₂O₃'s and HfO₂'s on silicon 0.9 to 2.3 eV too high. Nine of the alloy channels weren't compared, SiGe among them. The channel's gap, which the barrier for electrons subtracts, is unchecked, as are the density, the permittivity and the bonds.", "properties": {}}, "caveats": ["The potential feels no long-range field, and it sets where the ions near the interface end up, and so the interface's dipole. Melting eight pairs again in r²SCAN moved their mean barriers by up to 0.7 eV, and the standard errors leave that out.", "A stack has a gap if r²SCAN gives it over 0.3 eV at its one k-point. The others are averaged in, and the mean is unsound if they are the majority.", "By our own rule, a cell is partly crystallised if its cations' strongest Bragg peak is over half a perfect crystal's. Glassy ones have 0.15 to 0.4 of it, and some lie between.", "The hybrid's gaps of these glasses can miss those of real films by about 2 eV either way. Silica's is 9.9 eV against a measured 8.9 (Afanas'ev and Stesmans, 2000)."], "against_photoemission": "This very pair wasn't compared. In the check's MgO on Si, the insulator's conduction edge over the channel's valence edge is 0.80 eV below one group's measured value, and the barrier for holes is 0.31 eV above what follows from that group's gap of the insulator. This design may miss by another amount.", "this_stack": {"electron_barrier_ev": 1.86, "hole_barrier_ev": 4.048, "r2scan_gap_at_one_k_point_ev": 1.241}, "mean_of_all_stacks": {"electron_barrier_ev": 1.453, "hole_barrier_ev": 4.456, "percent_with_a_gap": 90.0}, "partly_crystallised": false, "strongest_bragg_peak_of_the_cations": 0.177, "mean_atom_of_the_channel_faces": {"bonds_to_insulator_anions": 2.0, "bonds_to_insulator_cations": 0.125, "bonds_along_the_face": 0.0, "share_with_under_four_bonds": 0.0}, "largest_force_left_ev_angstrom": 0.078, "quench_ps": 14.1, "structure_from_learned_potential": {"lattice_angstrom": [[10.88, 0.0, 0.0], [0.0, 10.88, 0.0], [0.0, 0.0, 31.531]], "sites_fractional": [["Si", 0.0313, 0.0218, 0.4329], ["Si", 0.2285, 0.2361, 0.437], ["Si", 0.0316, 0.531, 0.4376], ["Si", 0.2539, 0.7268, 0.4289], ["Si", 0.5226, 0.0146, 0.4409], ["Si", 0.726, 0.2307, 0.4328], ["Si", 0.512, 0.5127, 0.4169], ["Si", 0.7187, 0.704, 0.4317], ["Si", 0.1243, 0.3786, 0.3926], ["Si", 0.3776, 0.1243, 0.3954], ["Si", 0.1368, 0.8776, 0.3905], ["Si", 0.3758, 0.6283, 0.379], ["Si", 0.6342, 0.3689, 0.3844], ["Si", 0.8815, 0.1279, 0.392], ["Si", 0.6242, 0.8707, 0.3942], ["Si", 0.878, 0.6173, 0.3907], ["Si", 0.0, 0.2541, 0.3471], ["Si", 0.2563, 0.0033, 0.3468], ["Si", 0.0004, 0.7534, 0.3476], ["Si", 0.246, 0.4942, 0.344], ["Si", 0.4963, 0.2465, 0.3462], ["Si", 0.7522, 0.9986, 0.3487], ["Si", 0.5057, 0.7593, 0.3438], ["Si", 0.7571, 0.4996, 0.3441], ["Si", 0.125, 0.125, 0.3019], ["Si", 0.375, 0.375, 0.3019], ["Si", 0.125, 0.625, 0.3019], ["Si", 0.375, 0.875, 0.3019], ["Si", 0.625, 0.125, 0.3019], ["Si", 0.875, 0.375, 0.3019], ["Si", 0.625, 0.625, 0.3019], ["Si", 0.875, 0.875, 0.3019], ["Si", 0.0, 0.0, 0.2588], ["Si", 0.25, 0.25, 0.2588], ["Si", 0.0, 0.5, 0.2588], ["Si", 0.25, 0.75, 0.2588], ["Si", 0.5, 0.0, 0.2588], ["Si", 0.75, 0.25, 0.2588], ["Si", 0.5, 0.5, 0.2588], ["Si", 0.75, 0.75, 0.2588], ["Si", 0.125, 0.375, 0.2157], ["Si", 0.375, 0.125, 0.2157], ["Si", 0.125, 0.875, 0.2157], ["Si", 0.375, 0.625, 0.2157], ["Si", 0.625, 0.375, 0.2157], ["Si", 0.875, 0.125, 0.2157], ["Si", 0.625, 0.875, 0.2157], ["Si", 0.875, 0.625, 0.2157], ["Si", 0.0, 0.25, 0.1725], ["Si", 0.25, 0.0, 0.1725], ["Si", 0.0, 0.75, 0.1725], ["Si", 0.25, 0.5, 0.1725], ["Si", 0.5, 0.25, 0.1725], ["Si", 0.75, 0.0, 0.1725], ["Si", 0.5, 0.75, 0.1725], ["Si", 0.75, 0.5, 0.1725], ["Si", 0.125, 0.125, 0.1294], ["Si", 0.375, 0.375, 0.1294], ["Si", 0.125, 0.625, 0.1294], ["Si", 0.375, 0.875, 0.1294], ["Si", 0.625, 0.125, 0.1294], ["Si", 0.875, 0.375, 0.1294], ["Si", 0.625, 0.625, 0.1294], ["Si", 0.875, 0.875, 0.1294], ["Si", 0.0035, 0.995, 0.0877], ["Si", 0.2424, 0.2575, 0.0858], ["Si", 0.9974, 0.5003, 0.0827], ["Si", 0.251, 0.7488, 0.0851], ["Si", 0.4968, 0.0033, 0.0852], ["Si", 0.7455, 0.2545, 0.0851], ["Si", 0.5028, 0.4982, 0.0846], ["Si", 0.7514, 0.7483, 0.087], ["Si", 0.1197, 0.376, 0.0367], ["Si", 0.3651, 0.1308, 0.0439], ["Si", 0.1278, 0.8753, 0.042], ["Si", 0.3765, 0.6235, 0.0417], ["Si", 0.6242, 0.3753, 0.0368], ["Si", 0.8738, 0.1204, 0.0481], ["Si", 0.6297, 0.8757, 0.0448], ["Si", 0.8662, 0.6257, 0.0395], ["Si", 0.9979, 0.2205, 0.9994], ["Si", 0.2216, 0.0301, 0.9993], ["Si", 0.9856, 0.7661, 0.0001], ["Si", 0.2776, 0.4802, 0.9952], ["Si", 0.4745, 0.259, 0.9973], ["Si", 0.7773, 0.9776, 0.0033], ["Si", 0.5188, 0.7422, 0.0022], ["Si", 0.7202, 0.5304, 0.9909], ["O", 0.7483, 0.0041, 0.7615], ["O", 0.4162, 0.4333, 0.4462], ["Mg", 0.1339, 0.8204, 0.7558], ["O", 0.4448, 0.1984, 0.7224], ["Mg", 0.2005, 0.2509, 0.8432], ["O", 0.8403, 0.7107, 0.7375], ["Si", 0.661, 0.9654, 0.6438], ["Mg", 0.3412, 0.5367, 0.5811], ["O", 0.0735, 0.659, 0.722], ["O", 0.5522, 0.9779, 0.6799], ["O", 0.0626, 0.3217, 0.8785], ["Mg", 0.9082, 0.6148, 0.9131], ["O", 0.3859, 0.26, 0.8148], ["O", 0.1433, 0.6329, 0.4428], ["O", 0.8899, 0.8823, 0.9872], ["O", 0.6293, 0.708, 0.5359], ["O", 0.9738, 0.7269, 0.6354], ["Mg", 0.9401, 0.8784, 0.6683], ["Si", 0.8777, 0.6618, 0.604], ["O", 0.486, 0.2114, 0.6271], ["Mg", 0.5638, 0.3026, 0.6839], ["O", 0.0283, 0.8982, 0.8085], ["Si", 0.1149, 0.2824, 0.7483], ["O", 0.3351, 0.7234, 0.8838], ["O", 0.9068, 0.2393, 0.9589], ["Mg", 0.4595, 0.6454, 0.8378], ["O", 0.0614, 0.5707, 0.882], ["O", 0.5948, 0.613, 0.4473], ["O", 0.2092, 0.3853, 0.7297], ["Mg", 0.3815, 0.8754, 0.6769], ["Si", 0.0776, 0.9742, 0.85], ["O", 0.0282, 0.018, 0.6427], ["Mg", 0.9176, 0.1258, 0.6129], ["O", 0.3965, 0.7485, 0.5585], ["Si", 0.4532, 0.5754, 0.6684], ["O", 0.1822, 0.0744, 0.8397], ["O", 0.2907, 0.9881, 0.9581], ["O", 0.3907, 0.4988, 0.523], ["O", 0.8175, 0.7781, 0.905], ["O", 0.5826, 0.3364, 0.85], ["O", 0.5843, 0.7496, 0.8738], ["Mg", 0.1715, 0.4383, 0.9055], ["Si", 0.6483, 0.2856, 0.5205], ["Mg", 0.9457, 0.2086, 0.8975], ["Mg", 0.665, 0.4908, 0.6049], ["O", 0.209, 0.8928, 0.5533], ["O", 0.3767, 0.3685, 0.9828], ["Mg", 0.4532, 0.987, 0.9378], ["Mg", 0.8362, 0.333, 0.6785], ["O", 0.7126, 0.2492, 0.7212], ["Mg", 0.0524, 0.547, 0.5388], ["O", 0.6171, 0.0977, 0.8395], ["O", 0.8774, 0.4822, 0.7111], ["Si", 0.2575, 0.7738, 0.5801], ["Mg", 0.8778, 0.9314, 0.9238], ["O", 0.0939, 0.317, 0.7968], ["O", 0.0915, 0.4801, 0.6461], ["O", 0.2669, 0.2936, 0.487], ["Mg", 0.8825, 0.8798, 0.7685], ["Mg", 0.3391, 0.889, 0.5103], ["O", 0.7707, 0.4998, 0.943], ["Si", 0.3154, 0.1487, 0.7029], ["Si", 0.3997, 0.8473, 0.7753], ["O", 0.8741, 0.7194, 0.5555], ["Si", 0.345, 0.2427, 0.6162], ["O", 0.6874, 0.3642, 0.645], ["O", 0.2675, 0.1564, 0.5837], ["O", 0.0167, 0.1043, 0.5596], ["Mg", 0.2431, 0.4211, 0.6699], ["Si", 0.9449, 0.5945, 0.7365], ["O", 0.1293, 0.1296, 0.4524], ["O", 0.7915, 0.731, 0.4757], ["O", 0.6653, 0.5293, 0.7714], ["O", 0.4019, 0.9662, 0.8764], ["O", 0.4872, 0.9758, 0.4907], ["Mg", 0.3717, 0.3536, 0.7605], ["O", 0.4968, 0.5175, 0.8807], ["Si", 0.0153, 0.4116, 0.6099], ["Mg", 0.1632, 0.6912, 0.9137], ["O", 0.0245, 0.7124, 0.9543], ["O", 0.1074, 0.1233, 0.9856], ["Mg", 0.4286, 0.0901, 0.8295], ["Mg", 0.7602, 0.3931, 0.7596], ["Mg", 0.1435, 0.2296, 0.5427], ["Mg", 0.1515, 0.0152, 0.5966], ["Mg", 0.5596, 0.7373, 0.5924], ["O", 0.7633, 0.9147, 0.5295], ["O", 0.2956, 0.8453, 0.8134], ["O", 0.6698, 0.1569, 0.5453], ["Mg", 0.8362, 0.1583, 0.7562], ["O", 0.4809, 0.9752, 0.7793], ["O", 0.9385, 0.2969, 0.6283], ["O", 0.9721, 0.9534, 0.4718], ["O", 0.2062, 0.1569, 0.7401], ["O", 0.1857, 0.6431, 0.5725], ["O", 0.7437, 0.0242, 0.9552], ["O", 0.341, 0.7564, 0.4701], ["Mg", 0.9156, 0.0055, 0.5238], ["O", 0.0102, 0.9181, 0.724], ["O", 0.7386, 0.6503, 0.623], ["O", 0.9681, 0.0281, 0.8816], ["O", 0.6329, 0.1166, 0.4444], ["O", 0.7629, 0.2467, 0.8886], ["O", 0.2372, 0.5454, 0.951], ["O", 0.4777, 0.812, 0.9592], ["O", 0.307, 0.5931, 0.666], ["Mg", 0.652, 0.2314, 0.6037], ["Mg", 0.6709, 0.4619, 0.8877], ["O", 0.995, 0.4956, 0.4845], ["Mg", 0.5938, 0.0717, 0.732], ["O", 0.5337, 0.6826, 0.6921], ["O", 0.4926, 0.7357, 0.785], ["O", 0.9891, 0.2266, 0.7255], ["Mg", 0.1352, 0.657, 0.6595], ["O", 0.7409, 0.2979, 0.4794], ["O", 0.2729, 0.2405, 0.6642], ["O", 0.0882, 0.3833, 0.566], ["Mg", 0.7199, 0.1993, 0.9471], ["Si", 0.3019, 0.8608, 0.8657], ["Si", 0.6879, 0.2281, 0.8437], ["O", 0.3233, 0.3861, 0.6086], ["O", 0.6641, 0.3866, 0.5565], ["O", 0.9216, 0.522, 0.5908], ["Mg", 0.5149, 0.5838, 0.752], ["O", 0.603, 0.6272, 0.9802], ["O", 0.5911, 0.9118, 0.6009], ["O", 0.2826, 0.0196, 0.6828], ["O", 0.2632, 0.811, 0.6299], ["O", 0.3143, 0.8273, 0.7344], ["O", 0.4194, 0.4885, 0.8029], ["O", 0.7609, 0.8696, 0.6639], ["O", 0.5039, 0.2848, 0.5044], ["O", 0.7823, 0.2633, 0.8054], ["Mg", 0.6489, 0.9425, 0.809], ["Mg", 0.4819, 0.6708, 0.9189], ["O", 0.7606, 0.8033, 0.8209], ["O", 0.7726, 0.5913, 0.86], ["O", 0.1566, 0.8694, 0.8805], ["Mg", 0.4733, 0.6568, 0.5033], ["Mg", 0.023, 0.4531, 0.8334], ["Si", 0.7621, 0.7675, 0.5243], ["Mg", 0.7824, 0.6328, 0.7961], ["Si", 0.7295, 0.7369, 0.867], ["Mg", 0.7192, 0.7076, 0.6877], ["O", 0.3096, 0.375, 0.8746], ["O", 0.4686, 0.4558, 0.7015], ["O", 0.5006, 0.5744, 0.6181], ["O", 0.7407, 0.0884, 0.6301], ["Mg", 0.6082, 0.9928, 0.5423], ["O", 0.5368, 0.1797, 0.9586], ["Si", 0.4337, 0.394, 0.846], ["Mg", 0.0889, 0.0593, 0.6993], ["Si", 0.3947, 0.379, 0.4933], ["O", 0.9426, 0.5475, 0.7864]]}, "structure_after_r2scan": {"lattice_angstrom": [[10.88, 0.0, 0.0], [0.0, 10.88, 0.0], [0.0, 0.0, 31.531]], "sites_fractional": [["Si", 0.0293, 0.0215, 0.4327], ["Si", 0.227, 0.2345, 0.4364], ["Si", 0.0299, 0.5295, 0.4365], ["Si", 0.2518, 0.7248, 0.4282], ["Si", 0.5211, 0.0152, 0.4402], ["Si", 0.7258, 0.2288, 0.4328], ["Si", 0.5117, 0.5138, 0.4164], ["Si", 0.7177, 0.7049, 0.4313], ["Si", 0.1243, 0.378, 0.3923], ["Si", 0.3771, 0.1249, 0.3953], ["Si", 0.1361, 0.8776, 0.3907], ["Si", 0.3754, 0.6285, 0.3783], ["Si", 0.6337, 0.368, 0.385], ["Si", 0.8813, 0.1284, 0.3917], ["Si", 0.6232, 0.8711, 0.3941], ["Si", 0.8768, 0.6182, 0.3906], ["Si", 0.0003, 0.2539, 0.3465], ["Si", 0.2556, 0.0028, 0.3466], ["Si", 0.0005, 0.7531, 0.3474], ["Si", 0.2457, 0.4937, 0.3437], ["Si", 0.4963, 0.2466, 0.346], ["Si", 0.7514, 0.9991, 0.3484], ["Si", 0.5059, 0.7593, 0.3434], ["Si", 0.7564, 0.4991, 0.3441], ["Si", 0.125, 0.125, 0.3019], ["Si", 0.375, 0.375, 0.3019], ["Si", 0.125, 0.625, 0.3019], ["Si", 0.375, 0.875, 0.3019], ["Si", 0.625, 0.125, 0.3019], ["Si", 0.875, 0.375, 0.3019], ["Si", 0.625, 0.625, 0.3019], ["Si", 0.875, 0.875, 0.3019], ["Si", 0.0, 0.0, 0.2588], ["Si", 0.25, 0.25, 0.2588], ["Si", 0.0, 0.5, 0.2588], ["Si", 0.25, 0.75, 0.2588], ["Si", 0.5, 0.0, 0.2588], ["Si", 0.75, 0.25, 0.2588], ["Si", 0.5, 0.5, 0.2588], ["Si", 0.75, 0.75, 0.2588], ["Si", 0.125, 0.375, 0.2157], ["Si", 0.375, 0.125, 0.2157], ["Si", 0.125, 0.875, 0.2157], ["Si", 0.375, 0.625, 0.2157], ["Si", 0.625, 0.375, 0.2157], ["Si", 0.875, 0.125, 0.2157], ["Si", 0.625, 0.875, 0.2157], ["Si", 0.875, 0.625, 0.2157], ["Si", 0.0, 0.25, 0.1725], ["Si", 0.25, 0.0, 0.1725], ["Si", 0.0, 0.75, 0.1725], ["Si", 0.25, 0.5, 0.1725], ["Si", 0.5, 0.25, 0.1725], ["Si", 0.75, 0.0, 0.1725], ["Si", 0.5, 0.75, 0.1725], ["Si", 0.75, 0.5, 0.1725], ["Si", 0.125, 0.125, 0.1294], ["Si", 0.375, 0.375, 0.1294], ["Si", 0.125, 0.625, 0.1294], ["Si", 0.375, 0.875, 0.1294], ["Si", 0.625, 0.125, 0.1294], ["Si", 0.875, 0.375, 0.1294], ["Si", 0.625, 0.625, 0.1294], ["Si", 0.875, 0.875, 0.1294], ["Si", 0.0028, 0.995, 0.0877], ["Si", 0.2426, 0.2566, 0.0856], ["Si", 0.9973, 0.5, 0.0829], ["Si", 0.2503, 0.7494, 0.0854], ["Si", 0.4962, 0.0036, 0.0853], ["Si", 0.7457, 0.2542, 0.0855], ["Si", 0.5018, 0.4992, 0.085], ["Si", 0.7509, 0.7486, 0.0869], ["Si", 0.1185, 0.3752, 0.0366], ["Si", 0.365, 0.1295, 0.0436], ["Si", 0.1268, 0.8747, 0.0419], ["Si", 0.3746, 0.6236, 0.0421], ["Si", 0.6233, 0.3752, 0.038], ["Si", 0.8724, 0.1203, 0.048], ["Si", 0.6274, 0.8755, 0.0447], ["Si", 0.8652, 0.6239, 0.0397], ["Si", 0.9978, 0.2186, 0.9996], ["Si", 0.2205, 0.0289, 0.9993], ["Si", 0.9829, 0.7655, 0.0009], ["Si", 0.2766, 0.4799, 0.9961], ["Si", 0.4742, 0.2615, 0.9983], ["Si", 0.7752, 0.9773, 0.0035], ["Si", 0.518, 0.7392, 0.0026], ["Si", 0.7185, 0.5272, 0.9921], ["O", 0.7411, 0.9974, 0.7613], ["O", 0.4137, 0.4418, 0.4469], ["Mg", 0.126, 0.8148, 0.7552], ["O", 0.4378, 0.1949, 0.7226], ["Mg", 0.1927, 0.2466, 0.8434], ["O", 0.8321, 0.7033, 0.7367], ["Si", 0.6535, 0.965, 0.6434], ["Mg", 0.3333, 0.5327, 0.5816], ["O", 0.0665, 0.6545, 0.7216], ["O", 0.545, 0.9758, 0.6796], ["O", 0.0569, 0.3185, 0.8788], ["Mg", 0.9033, 0.6116, 0.9143], ["O", 0.3787, 0.2543, 0.8152], ["O", 0.141, 0.6321, 0.4422], ["O", 0.8879, 0.8819, 0.9878], ["O", 0.623, 0.7062, 0.5358], ["O", 0.9681, 0.7259, 0.635], ["Mg", 0.9331, 0.8766, 0.6677], ["Si", 0.8713, 0.6607, 0.6039], ["O", 0.4778, 0.2077, 0.6265], ["Mg", 0.5551, 0.298, 0.6833], ["O", 0.0192, 0.8937, 0.8086], ["Si", 0.1067, 0.2783, 0.7486], ["O", 0.328, 0.7184, 0.8838], ["O", 0.9059, 0.238, 0.9591], ["Mg", 0.4558, 0.6389, 0.8379], ["O", 0.0564, 0.5665, 0.8834], ["O", 0.5945, 0.6141, 0.4464], ["O", 0.2007, 0.3815, 0.7299], ["Mg", 0.3729, 0.8724, 0.6766], ["Si", 0.07, 0.9695, 0.8497], ["O", 0.02, 0.017, 0.6426], ["Mg", 0.9093, 0.1246, 0.6126], ["O", 0.3908, 0.7497, 0.5583], ["Si", 0.4463, 0.5732, 0.6681], ["O", 0.1734, 0.0706, 0.8392], ["O", 0.2871, 0.985, 0.9576], ["O", 0.3876, 0.4949, 0.5242], ["O", 0.8116, 0.7738, 0.905], ["O", 0.5763, 0.331, 0.849], ["O", 0.578, 0.7408, 0.8748], ["Mg", 0.1662, 0.4335, 0.9067], ["Si", 0.6473, 0.2842, 0.5199], ["Mg", 0.9405, 0.2048, 0.8975], ["Mg", 0.6583, 0.4891, 0.6047], ["O", 0.2024, 0.8919, 0.5526], ["O", 0.3766, 0.3703, 0.9831], ["Mg", 0.4481, 0.9767, 0.9368], ["Mg", 0.8272, 0.3299, 0.6784], ["O", 0.7038, 0.2414, 0.721], ["Mg", 0.048, 0.5442, 0.538], ["O", 0.6107, 0.0917, 0.8402], ["O", 0.8746, 0.4703, 0.7146], ["Si", 0.2512, 0.7729, 0.5794], ["Mg", 0.873, 0.9264, 0.9241], ["O", 0.0854, 0.3143, 0.797], ["O", 0.0846, 0.4779, 0.6462], ["O", 0.2672, 0.2926, 0.4858], ["Mg", 0.8753, 0.8736, 0.7681], ["Mg", 0.3317, 0.8894, 0.5092], ["O", 0.7665, 0.4944, 0.944], ["Si", 0.3081, 0.1447, 0.7037], ["Si", 0.3926, 0.8414, 0.7751], ["O", 0.8659, 0.7205, 0.5561], ["Si", 0.3361, 0.2394, 0.6167], ["O", 0.6788, 0.3628, 0.6451], ["O", 0.2574, 0.1544, 0.584], ["O", 0.0059, 0.1033, 0.5592], ["Mg", 0.236, 0.419, 0.6705], ["Si", 0.9396, 0.5891, 0.7373], ["O", 0.1282, 0.1285, 0.4523], ["O", 0.7886, 0.7298, 0.4759], ["O", 0.6584, 0.5224, 0.7723], ["O", 0.3956, 0.9597, 0.8758], ["O", 0.4813, 0.976, 0.4897], ["Mg", 0.362, 0.3478, 0.7614], ["O", 0.4908, 0.5097, 0.8809], ["Si", 0.0082, 0.4106, 0.6097], ["Mg", 0.1579, 0.6872, 0.9145], ["O", 0.0198, 0.7125, 0.9547], ["O", 0.1071, 0.1225, 0.9852], ["Mg", 0.4214, 0.0844, 0.8293], ["Mg", 0.7489, 0.384, 0.7597], ["Mg", 0.1336, 0.2269, 0.543], ["Mg", 0.1403, 0.0124, 0.5957], ["Mg", 0.5527, 0.7365, 0.5921], ["O", 0.7543, 0.9141, 0.5286], ["O", 0.2884, 0.8395, 0.8131], ["O", 0.6664, 0.1551, 0.5449], ["Mg", 0.8301, 0.1507, 0.7562], ["O", 0.4736, 0.9694, 0.7792], ["O", 0.9303, 0.2962, 0.628], ["O", 0.9677, 0.9565, 0.472], ["O", 0.2005, 0.1544, 0.7411], ["O", 0.1807, 0.6414, 0.5716], ["O", 0.7407, 0.0231, 0.9553], ["O", 0.337, 0.7537, 0.4701], ["Mg", 0.8998, 0.0143, 0.5217], ["O", 0.0027, 0.9135, 0.7237], ["O", 0.7331, 0.6474, 0.6235], ["O", 0.9611, 0.024, 0.8815], ["O", 0.6342, 0.1139, 0.4453], ["O", 0.7566, 0.2455, 0.8887], ["O", 0.2351, 0.5436, 0.9516], ["O", 0.4734, 0.8054, 0.9592], ["O", 0.3002, 0.591, 0.666], ["Mg", 0.6442, 0.2313, 0.6032], ["Mg", 0.6665, 0.4544, 0.8885], ["O", 0.9937, 0.4927, 0.4836], ["Mg", 0.5881, 0.0686, 0.7317], ["O", 0.5272, 0.68, 0.692], ["O", 0.4854, 0.7296, 0.7848], ["O", 0.9831, 0.218, 0.7257], ["Mg", 0.1282, 0.6545, 0.6592], ["O", 0.7436, 0.2945, 0.4797], ["O", 0.2655, 0.2364, 0.6647], ["O", 0.0821, 0.3819, 0.5661], ["Mg", 0.7191, 0.2003, 0.9485], ["Si", 0.2947, 0.8549, 0.8653], ["Si", 0.681, 0.2224, 0.8441], ["O", 0.3156, 0.3833, 0.6098], ["O", 0.6608, 0.3844, 0.5564], ["O", 0.916, 0.5215, 0.5903], ["Mg", 0.5086, 0.5774, 0.7521], ["O", 0.6025, 0.6245, 0.9812], ["O", 0.5845, 0.9112, 0.6004], ["O", 0.2738, 0.0158, 0.6837], ["O", 0.2547, 0.8091, 0.6293], ["O", 0.3076, 0.8217, 0.734], ["O", 0.412, 0.4828, 0.8031], ["O", 0.7541, 0.8693, 0.6631], ["O", 0.5048, 0.2855, 0.502], ["O", 0.7749, 0.2549, 0.8053], ["Mg", 0.6419, 0.9373, 0.8088], ["Mg", 0.4727, 0.6619, 0.9195], ["O", 0.7522, 0.7968, 0.8211], ["O", 0.7666, 0.585, 0.8605], ["O", 0.1498, 0.8654, 0.88], ["Mg", 0.4666, 0.6556, 0.5038], ["Mg", 0.0186, 0.4527, 0.8342], ["Si", 0.7555, 0.7667, 0.5241], ["Mg", 0.7761, 0.6266, 0.7963], ["Si", 0.7232, 0.7303, 0.8673], ["Mg", 0.7105, 0.7086, 0.6871], ["O", 0.3028, 0.3703, 0.8748], ["O", 0.4617, 0.4527, 0.7007], ["O", 0.4937, 0.5728, 0.6179], ["O", 0.7321, 0.089, 0.6303], ["Mg", 0.6002, 0.992, 0.5419], ["O", 0.5381, 0.187, 0.9591], ["Si", 0.4274, 0.3885, 0.8464], ["Mg", 0.0816, 0.0558, 0.6995], ["Si", 0.3935, 0.379, 0.4927], ["O", 0.9417, 0.5529, 0.7881]]}, "definitions": "The barrier for holes is the channel's valence edge less the insulator's, and that for electrons is the insulator's conduction edge less the channel's. By our own rule, the glass's valence edge passes over one filled level for every 20 anions, which in oxides usually puts it 0.2 to 0.7 eV under the highest, and with nitrogen can put it further. Its conduction edge passes over up to as many empty levels that are spread over fewer than ten atoms.", "run_times": ["r²SCAN and HSE06 on the channel's crystal in our DFT code (8 atoms): 26 s on 16 vCPUs (Intel Xeon).", "melt, quench and vibrations of the glass with PET-MAD, 6 runs (124 atoms): 2,793 to 3,827 s each on 4 vCPUs (AMD EPYC).", "r²SCAN relaxation of the glass in our DFT code, 6 runs (124 atoms): 147 to 289 s each on 16 vCPUs (AMD EPYC, Intel Xeon).", "levels of the glass in our DFT code, once with HSE06 and twice with dielectric-dependent PBE0, 6 runs (124 atoms): 283 to 440 s each on 16 vCPUs (AMD EPYC, Intel Xeon).", "melt and quench of the insulator on the channel with PET-MAD, 10 runs (242 atoms): 721 to 1,336 s each on 16 vCPUs (AMD EPYC, Intel Xeon).", "r²SCAN relaxation of the stack in our DFT code, 10 runs (242 atoms): 90 to 285 s each on 16 vCPUs (AMD EPYC, Intel Xeon)."]}